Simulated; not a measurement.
{"formula": "Ba2SrIn2", "space_group": "C2/m", "property": "relaxed structure and formation energy", "method": {"name": "r²SCAN", "program": "dft", "known_error": "On alloys and other crystals with few anions or none in our tests, it missed measured formation enthalpies by 0.05 eV per atom and volumes by 1.5% on average. Its competing phases and elements may have used any of our builds. Put on one zero, their energies agreed within 0.13 meV per atom in nine of ten, but about one magnetic run in fifty ended in another state."}, "notes": ["A learned potential took the relaxation's first steps, and DFT finished it. No distortion of lower symmetry was looked for, except any that an order of spins or orbitals brings, so the crystal may be unstable against one.", "The hull is built from a list of measured and predicted phases of these elements, in the same method. Most of those were relaxed by a learned potential and then loosely by DFT, which in a few left the potential's cell as it was.", "The states at the Fermi level are averaged over about 0.1 eV.", "A label such as Ba1 counts that element's sites, in the structure's order.", "The formation energy is relative to bcc Ba, fcc Sr (ferromagnetic in r²SCAN, unlike the real metal; the moments lower that metal by about 8 meV per Sr atom) and tetragonal In.", "Our list of phases has no other structure of this formula, so none was compared."], "structure": {"cell": {"a": 10.49, "b": 6.089, "c": 13.225, "beta": 108.45}, "sites": [["Ba", "4i", 0.1211, 0, 0.4033], ["Ba", "4i", 0.2744, 0, 0.7559], ["Sr", "4i", 0.3341, 0, 0.0976], ["In", "4i", -0.0001, 0, 0.1103], ["In", "4i", 0.4455, 0, 0.3853]], "relaxed_in": "r²SCAN", "before_relaxation": {"source": "a calculated one from the Alexandria database", "space_group": "C2/m", "cell": {"a": 10.502, "b": 6.122, "c": 13.225, "beta": 108.06}, "sites": [["Ba", "4i", 0.126, 0, 0.406], ["Ba", "4i", 0.2696, 0, 0.7553], ["Sr", "4i", 0.3388, 0, 0.0939], ["In", "4i", 0.0072, 0, 0.1141], ["In", "4i", 0.4494, 0, 0.3827]]}}, "values": {"formation_energy_eV_per_atom": -0.471, "energy_above_hull_meV_per_atom": 21, "cohesive_energy_eV_per_atom": 2.6, "band_gap_eV": 0.0, "states_at_fermi_level_per_eV_per_atom": 0.61, "unenhanced_sommerfeld_coefficient_mJ_per_K2_per_mol_of_atoms": 1.44, "density_g_per_cm3": 4.91, "volume_Å3_per_atom": 40.07, "magnetic_order": "none", "dimensions_of_bonding": 3, "is_polar": false, "nearest_neighbours_Å": {"In–In": 2.88, "Sr–In": 3.48, "Ba–In": 3.49}, "neighbours": {"Ba1": "4 In (1 at 3.49, 2 at 3.53 and 1 at 3.68 Å) and 7 Ba at 4.01 to 4.43 Å [2 more In at 4.34 Å]", "Ba2": "6 In (1 at 3.83, 4 at 3.92 and 1 at 3.95 Å), 4 Sr (1 at 3.95, 2 at 3.96 and 1 at 4.36 Å) and 4 Ba (1 at 4.01, 2 at 4.05 and 1 at 4.43 Å)", "Sr": "5 In at 3.48 to 3.71 Å, 4 Ba (1 at 3.95, 2 at 3.96 and 1 at 4.36 Å) and 2 Sr at 4.02 Å", "In1": "1 In at 2.92 Å, 4 Sr (2 at 3.48, 1 at 3.56 and 1 at 3.71 Å) and 4 Ba (1 at 3.68, 1 at 3.83 and 2 at 3.92 Å)", "In2": "1 In at 2.88 Å, 6 Ba at 3.49 to 3.95 Å and 1 Sr at 3.61 Å"}, "lowest_mixture_of_other_formulas": [{"formula": "BaIn", "space_group": "Cmcm", "share_of_atoms": 0.541, "formation_energy_eV_per_atom": -0.579, "structure_is_from": "the Materials Project"}, {"formula": "Sr28In11", "space_group": "Imm2", "share_of_atoms": 0.279, "formation_energy_eV_per_atom": -0.388, "structure_is_from": "the Materials Project"}, {"formula": "Ba28In11", "space_group": "Imm2", "share_of_atoms": 0.18, "formation_energy_eV_per_atom": -0.395, "structure_is_by_analogy": true}], "energy_above_that_mixture_meV_per_atom": 21}, "notes_on_the_results": {"notes": ["The relaxed crystal is itself among the listed phases, one from Alexandria.", "No moments survive from a start with parallel spins."]}, "run_times": {"relaxation_and_ground_state": ["The learned potential PET-MAD, first guess at the structure, which DFT may not use (10 atoms): 20 s on 4 vCPUs (AMD EPYC).", "r²SCAN single point, 2 runs (10 atoms): 16 s (100 k-points, light settings) and 40 s (24 k-points, spin-polarised) on 4 vCPUs (AMD EPYC).", "r²SCAN single point (10 atoms, 100 k-points, spin-polarised, light settings): 13 s on 16 vCPUs (AMD EPYC).", "r²SCAN relaxation, 2 runs (10 atoms): 16 s (240 k-points, 2 steps) and 21 s (100 k-points, 7 steps) on 16 vCPUs (AMD EPYC).", "r²SCAN single point with band energies (10 atoms, 120 k-points, bands at 169 k-points): 24 s on 16 vCPUs (AMD EPYC).", "Together these used 25 vCPU-minutes."]}}